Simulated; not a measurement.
{"material": "Al0.75Sc0.25N with Y on 8.33% of the cation sites, stress-free", "wanted": "its permittivity, stiffness and piezoelectric constants", "series": ["Wurtzites with 4 Y on cation sites, in a cell of 48 formula units, stress-free: the host changes", "Al0.75Sc0.25N with 4 X on cation sites, in a cell of 48 formula units, stress-free: the element X changes", "Al0.75Sc0.25N with n Y on cation sites, in a cell of 48 formula units, stress-free: the number n changes"], "method": "Plane-wave PAW DFT in our DFT code, at 0 K, in a neutral periodic cell of 48 formula units, Al32Sc12Y4N48, with a smooth cutoff centred at 570 eV (510 in HSE06). Structures were searched with the learned potential PET-MAD, and relaxed on the forces of r²SCAN+rVV10. The cations are in one fixed quasi-random arrangement. The cell's a and c are relaxed, and it keeps its hexagonal shape. Values in r²SCAN, PBEsol, LDA and HSE06 are each relaxed again in that functional, on its own lattice. Gaps are between the last filled and the first empty level on four k-points that include Γ, after a search for lower electronic states. Optical permittivities and Born charges are by perturbation theory, on k-points that our DFT code refines. The ions' harmonic response, the stiffness and the Berry phases are by finite differences on the k-point (¼, ¼, ¼), and in HSE06 on those four points.", "definitions": "Permittivities are relative and at fixed strain, stiffnesses are at fixed field, and piezoelectric constants are the proper ones. All are those of one domain, with no part from moving walls, hopping defects or a change of phase. Axis 3 is c, from a cation to the anion that it bonds along c, and the tensors are averaged about it. d33f = e33/C33 and e31f = e31 − e33·C13/C33 are a clamped film's, kt² = e33²/(e33² + ε₀·ε33·C33), and the sound speed is the longitudinal one at open circuit. The effective polar frequency is that at which one vibration with all the Born charges' strength would give the ions' part of the permittivity. The shifts are means along axis 3, for a field or a strain along it, and linearity is tested only there. Coordinations are Hoppe's effective ones.", "known_errors": ["Mean errors of r²SCAN+rVV10 against measurements at room temperature, with marks that were set beforehand: undoped wurtzites' stiffness, 5% on 15 values (mark 10%); undoped wurtzites' piezoelectric constants, 17% on 6 values (mark 20%); undoped wurtzites' static permittivity, 8% on 5 values (mark 15%); AlScN's stiffness, 5% on 14 values (mark 10%) and 8% on 6 changes with doping (mark 50%); AlScN's piezoelectric constants e, 10% on 11 values (mark 20%) and 22% on 2 changes with doping (mark 50%); AlScN's piezoelectric constants d, 13% on 7 values (mark 30%); d33 in wurtzite alloys other than AlScN, 57% on 4 values (mark 30%), which misses; their gain in d33, 37% on 6 changes with doping (mark 50%); AlN alloys' coupling, 36% on 7 values (mark 30%) and 65% on 2 changes with doping (mark 50%), which misses; AlN alloys' sound speed, 6% on 5 values (mark 7%) and 20% on 3 changes with doping (mark 50%); AlN alloys' static permittivity, 19% on 8 values (mark 20%); wurtzites' optical permittivity, 12% on 11 values (mark 10%) and 37% on 5 changes with doping (mark 50%), which misses.", "For AlN and its alloys alone, the sizes were off by these amounts: static permittivity −35 to +15% (9 values); constants e −13 to +24% (14 values); constants d −22 to +28% (9 values); coupling −4 to +94% (7 values); stiffness −16 to +14% (19 values); optical permittivity −6 to −3% (3 values).", "Most alloys' measured values are films' or resonators', and laboratories differ by up to about half, so that error may not all be the method's. Strained films, GaN's piezoelectric constants and hosts other than AlN, GaN and ZnO weren't checked against measurements.", "Against denser k-meshes, in three alloys, the semilocal permittivities, stiffnesses and e33 moved by 0.2% at most, and the shears' e by under 2%.", "In 8 polar cells VASP, along our DFT code's patterns of shifts, differed on average by 12.6% in the ions' part of ε33, 1.2% in e33 and 0.3% in C33.", "In 12 nitride alloys, the standard deviation between two or three quasi-random arrangements was 0 to 8% in e33, 1 to 12% in d33f and 0 to 5% in ε33."], "phases": {"wurtzite": {"static_permittivity_33": {"r²SCAN+rVV10": 13.29, "r²SCAN": 13.32, "PBEsol": 14.24, "LDA": 14.0, "HSE06": 13.17}, "static_permittivity_11": {"r²SCAN+rVV10": 9.71, "r²SCAN": 9.75, "PBEsol": 10.27, "LDA": 10.08, "HSE06": 9.5}, "optical_permittivity_33": {"r²SCAN+rVV10": 5.22, "r²SCAN": 5.2, "PBEsol": 5.74, "LDA": 5.68, "HSE06": 4.97}, "optical_permittivity_11": {"r²SCAN+rVV10": 5.04, "r²SCAN": 5.02, "PBEsol": 5.49, "LDA": 5.44, "HSE06": 4.79}, "e33_C_per_m2": {"r²SCAN+rVV10": 2.38, "r²SCAN": 2.3, "PBEsol": 2.53, "LDA": 2.65, "HSE06": 2.4}, "e31_C_per_m2": {"r²SCAN+rVV10": -0.74, "r²SCAN": -0.71, "PBEsol": -0.76, "LDA": -0.8, "HSE06": -0.73}, "e15_C_per_m2": {"r²SCAN+rVV10": -0.31, "r²SCAN": -0.29, "PBEsol": -0.31, "LDA": -0.33, "HSE06": -0.29}, "d33_pm_per_V": {"r²SCAN+rVV10": 18.8, "r²SCAN": 17.8, "PBEsol": 23.9, "LDA": 24.8, "HSE06": 19.3}, "d31_pm_per_V": {"r²SCAN+rVV10": -7.1, "r²SCAN": -6.7, "PBEsol": -9.0, "LDA": -9.3, "HSE06": -7.2}, "d15_pm_per_V": {"r²SCAN+rVV10": -3.2, "r²SCAN": -3.1, "PBEsol": -3.4, "LDA": -3.5, "HSE06": -3.0}, "d33f_pm_per_V": {"r²SCAN+rVV10": 10.62, "r²SCAN": 10.24, "PBEsol": 12.61, "LDA": 12.72, "HSE06": 10.86}, "e31f_C_per_m2": {"r²SCAN+rVV10": -2.11, "r²SCAN": -2.0, "PBEsol": -2.36, "LDA": -2.52, "HSE06": -2.13}, "thickness_coupling_kt2_percent": {"r²SCAN+rVV10": 17.7, "r²SCAN": 16.7, "PBEsol": 20.2, "LDA": 21.4, "HSE06": 18.3}, "C33_GPa": {"r²SCAN+rVV10": 224, "r²SCAN": 225, "PBEsol": 201, "LDA": 208, "HSE06": 221}, "C11_GPa": {"r²SCAN+rVV10": 292, "r²SCAN": 292, "PBEsol": 278, "LDA": 290, "HSE06": 296}, "C12_GPa": {"r²SCAN+rVV10": 150, "r²SCAN": 146, "PBEsol": 146, "LDA": 156, "HSE06": 147}, "C13_GPa": {"r²SCAN+rVV10": 129, "r²SCAN": 126, "PBEsol": 127, "LDA": 135, "HSE06": 128}, "C44_GPa": {"r²SCAN+rVV10": 96, "r²SCAN": 96, "PBEsol": 90, "LDA": 94, "HSE06": 98}, "sound_speed_along_c_km_per_s": {"r²SCAN+rVV10": 8.72, "r²SCAN": 8.71, "PBEsol": 8.38, "LDA": 8.49, "HSE06": 8.7}, "gap_eV": {"r²SCAN+rVV10": 3.63, "r²SCAN": 3.66, "PBEsol": 3.17, "LDA": 3.13, "HSE06": 4.53}, "lattice_constants_A": {"r²SCAN+rVV10": [3.284, 5.031], "r²SCAN": [3.287, 5.047], "PBEsol": [3.29, 5.014], "LDA": [3.266, 4.963], "HSE06": [3.285, 5.029]}, "what_explains_them_in_r²SCAN+rVV10": {"c_over_a": 1.532, "mean_u": 0.3954, "least_and_most_buckling_of_a_column_A": [0.28, 0.64], "volume_per_cation_site_A3": 23.49, "density_g_per_cm3": 3.579, "by_element": {"Al": {"coordination": 4.0, "bond_A": 1.91, "bader_charge_e": 2.49, "born_charge_11_33_e": [2.63, 2.74], "shift_against_N_pm_per_MV_per_cm": 0.27, "shift_against_N_pm_per_percent_of_strain": 0.99}, "Y": {"coordination": 4.1, "bond_A": 2.205, "bader_charge_e": 1.96, "born_charge_11_33_e": [3.2, 3.35], "shift_against_N_pm_per_MV_per_cm": 0.44, "shift_against_N_pm_per_percent_of_strain": 2.08}, "Sc": {"coordination": 4.0, "bond_A": 2.086, "bader_charge_e": 1.88, "born_charge_11_33_e": [3.01, 3.29], "shift_against_N_pm_per_MV_per_cm": 0.5, "shift_against_N_pm_per_percent_of_strain": 2.3}, "N": {"coordination": 3.7, "bond_A": 1.951, "bader_charge_e": -2.29, "born_charge_11_33_e": [-2.77, -2.93]}}, "largest_shear_stress_that_the_held_shape_leaves_GPa": 0.6, "effective_polar_frequency_11_33_per_cm": [593, 476], "ions'_part_of_the_permittivity_33": {"linear": 8.06, "between fields of ±1 MV/cm": 8.05}, "with_the_ions_clamped": {"e33_C_per_m2": -0.5, "C33_GPa": 365}, "ions'_part_of_e33_C_per_m2": {"linear": 2.88, "between strains of ±0.5%": 2.88}}}}, "changes": {"from": "AlN with Sc on 25% of the cation sites, stress-free", "the wurtzite phase's static permittivity along c": {"r²SCAN+rVV10": 1.32, "r²SCAN": 1.34, "PBEsol": 1.44, "LDA": 1.42, "HSE06": 1.31, "methods_agree_on_the_sign": "yes"}, "the wurtzite phase's e33, in C/m²": {"r²SCAN+rVV10": 0.13, "r²SCAN": 0.13, "PBEsol": 0.17, "LDA": 0.16, "HSE06": 0.13, "methods_agree_on_the_sign": "yes"}, "the wurtzite phase's d33 with its plane clamped, in pm/V": {"r²SCAN+rVV10": 1.56, "r²SCAN": 1.58, "PBEsol": 2.06, "LDA": 1.88, "HSE06": 1.66, "methods_agree_on_the_sign": "yes"}, "the wurtzite phase's thickness coupling kt², in %": {"r²SCAN+rVV10": 1.6, "r²SCAN": 1.7, "PBEsol": 2.2, "LDA": 1.9, "HSE06": 1.7, "methods_agree_on_the_sign": "yes"}, "the wurtzite phase's C33, in GPa": {"r²SCAN+rVV10": -24, "r²SCAN": -26, "PBEsol": -23, "LDA": -22, "HSE06": -25, "methods_agree_on_the_sign": "yes"}}, "r²SCAN+rVV10_structure_of_the_wurtzite_phase": {"cell_A": [[9.851, 0.0, 0.0], [0.0, 11.375, 0.0], [0.0, 0.0, 10.063]], "fractional_positions": {"Al": "0.0006 0.0030 0.0016; 0.1614 0.2475 0.0115; 0.9996 0.1594 0.2523; 0.1627 0.4041 0.2539; 0.9938 0.9980 0.5015; 0.1549 0.2454 0.4978; 0.9970 0.1514 0.7519; 0.0012 0.4912 0.0127; 0.1601 0.9242 0.2568; 0.9978 0.5034 0.5039; 0.1582 0.7549 0.5143; 0.9896 0.6714 0.7531; 0.1602 0.9198 0.7474; 0.3338 0.1731 0.2644; 0.5046 0.4087 0.2644; 0.5106 0.2456 0.5009; 0.3307 0.4944 0.0203; 0.5006 0.7599 0.9987; 0.5075 0.9255 0.2572; 0.5079 0.7572 0.5045; 0.5008 0.9167 0.7466; 0.8410 0.2404 0.0062; 0.6669 0.1616 0.2565; 0.6729 0.9973 0.5052; 0.8350 0.2352 0.5007; 0.6746 0.1552 0.7476; 0.8326 0.7614 0.9964; 0.8311 0.9267 0.2534; 0.6706 0.5066 0.5078; 0.8348 0.7543 0.5092; 0.6711 0.6856 0.7493; 0.8391 0.9173 0.7494", "Y": "0.1696 0.4132 0.7540; 0.0011 0.6750 0.2432; 0.8365 0.4044 0.7365; 0.6648 0.5090 0.9867", "Sc": "0.1633 0.7530 0.9774; 0.3248 0.0010 0.0103; 0.4984 0.2484 0.9980; 0.3323 0.9943 0.4805; 0.3304 0.1570 0.7349; 0.4997 0.4156 0.7309; 0.3365 0.6795 0.2388; 0.3308 0.5023 0.4736; 0.3426 0.6722 0.7419; 0.6711 0.9959 0.9910; 0.8308 0.4052 0.2545; 0.6638 0.6777 0.2508", "N": "0.9996 0.0011 0.1932; 0.1653 0.2414 0.2023; 0.9976 0.1588 0.4392; 0.1470 0.4077 0.4460; 0.9987 0.9946 0.6896; 0.1469 0.2311 0.6828; 0.0023 0.1644 0.9456; 0.1674 0.4151 0.9765; 0.0076 0.4859 0.1996; 0.1768 0.7767 0.1796; 0.9981 0.6692 0.4633; 0.1449 0.9098 0.4436; 0.0025 0.5204 0.6888; 0.1524 0.7563 0.7105; 0.9800 0.6548 0.9517; 0.1542 0.9288 0.9335; 0.3332 0.0070 0.2298; 0.5021 0.2472 0.2110; 0.3333 0.1821 0.4549; 0.5191 0.4102 0.4563; 0.3313 0.9806 0.6897; 0.5183 0.2360 0.6896; 0.3175 0.1714 0.9447; 0.4746 0.4166 0.9381; 0.3343 0.4857 0.2192; 0.5015 0.7740 0.1859; 0.3320 0.6909 0.4551; 0.5205 0.9135 0.4434; 0.3383 0.5075 0.6735; 0.5157 0.7620 0.6896; 0.3480 0.6567 0.9625; 0.4901 0.9141 0.9343; 0.6661 0.0048 0.2000; 0.8332 0.2295 0.1961; 0.6696 0.1599 0.4453; 0.8322 0.4116 0.4722; 0.6690 0.9935 0.6992; 0.8370 0.2154 0.6842; 0.6814 0.1709 0.9358; 0.8521 0.4005 0.9629; 0.6545 0.4981 0.2078; 0.8233 0.7747 0.1829; 0.6712 0.6697 0.4575; 0.8331 0.9167 0.4453; 0.6634 0.5241 0.7038; 0.8352 0.7580 0.6969; 0.6668 0.6993 0.9392; 0.8522 0.9168 0.9365"}}, "run_times": ["one phase's search with PET-MAD, and its r²SCAN+rVV10 relaxations in our DFT code, 2 runs (96 atoms): 111 to 178 s each on 8 vCPUs (AMD EPYC).", "r²SCAN+rVV10 relaxations and responses to fields and strains, for 1 phase, in our DFT code (96 atoms): 935 s on 16 vCPUs (AMD EPYC).", "the phases relaxed again in r²SCAN, in our DFT code, with steps from PET-MAD (96 atoms): 34 s on 8 vCPUs (AMD EPYC).", "r²SCAN relaxations and responses to fields and strains, for 1 phase, in our DFT code (96 atoms): 358 s on 16 vCPUs (AMD EPYC).", "the phases relaxed again in PBEsol, in our DFT code, with steps from PET-MAD (96 atoms): 56 s on 8 vCPUs (AMD EPYC).", "PBEsol relaxations and responses to fields and strains, for 1 phase, in our DFT code (96 atoms): 306 s on 16 vCPUs (AMD EPYC).", "the phases relaxed again in LDA, in our DFT code, with steps from PET-MAD (96 atoms): 48 s on 8 vCPUs (AMD EPYC).", "LDA relaxations and responses to fields and strains, for 1 phase, in our DFT code (96 atoms): 229 s on 16 vCPUs (AMD EPYC).", "HSE06 relaxations and responses to fields and strains, for 1 phase, in our DFT code (96 atoms): 122 s on one H200."]}